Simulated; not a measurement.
{"formula": "Gd2Cu(SeO3)4", "space_group": "P2_1/c", "property": "magnetic ordering temperature, exchange couplings and magnons", "method": {"name": "r²SCAN+U (U = 3 eV on Cu) fit to collinear orders' energies, with a classical Monte Carlo", "program": "The DFT code and UppASD 6.0.2", "known_error": "Our tests had too few crystals with such spins to give its error."}, "notes": ["These values belong to the calculated collinear order, which may well not be the real one, and another order would have others.", "The couplings are from the energies of collinear orders, with the relaxed crystal held. 12 runs were made, in cells of up to 76 atoms. The k-meshes have 12 to 24 points.", "Without a U, this fit gave KCuF₃ five times its measured temperature, so with spins on Cu its temperatures may be far too high.", "The model leaves out anisotropy, which can hold a collinear order against a small gain.", "The Curie–Weiss temperature is much rougher than an ordering temperature, and can have the wrong sign where couplings compete.", "A coupling's neighbours are the number of such pairs that an atom of its first site has, on average.", "With a U the couplings and magnons may still be too strong. Classical spins order too low, which can hide that in the temperature.", "The remaining notes are on the crystal's structure and ground state.", "In our tests on ten oxides and oxychlorides of divalent Cu, the gap in r²SCAN with a U missed measured ones by 0.4 eV on average, and was from 1.0 too narrow to 0.4 too wide.", "r²SCAN+U can choose the wrong magnetic order, or give one to a crystal that really has none."], "caution": "Some of these results are doubtful; see the notes after them.", "structure": {"cell": {"a": 10.563, "b": 6.92, "c": 8.163, "beta": 110.38}, "sites": [["Gd", "4e", 0.417, 0.1619, 0.2641], ["Cu", "2a", 0, 0, 0], ["Se", "4e", 0.1374, 0.1652, 0.3799], ["Se", "4e", 0.3124, 0.6764, 0.364], ["O", "4e", 0.0563, 0.1189, 0.825], ["O", "4e", 0.1548, 0.1126, 0.182], ["O", "4e", 0.3025, 0.2243, 0.4731], ["O", "4e", 0.3429, 0.6139, 0.573], ["O", "4e", 0.3919, 0.5076, 0.2802], ["O", "4e", 0.4382, 0.6511, 0.9096]], "relaxed_in": "r²SCAN+U (U = 3 eV on Cu)", "starting_structure": "a measured one from the Crystallography Open Database"}, "values": {"curie_temperature_K": null, "mean_field_temperature_K": null, "curie_weiss_temperature_K": 0.18, "model_keeps_the_order": false, "magnon_bandwidth_meV": null, "mean_spins_with_what_they_induce_μB": {"Gd": 7.0, "Cu": 1.0}, "chief_couplings": [{"pair": "Gd–Gd", "distance_Å": 3.92, "neighbours": 2, "spins": "parallel", "J_meV": -0.07}, {"pair": "Gd–Gd", "distance_Å": 4.26, "neighbours": 1, "spins": "parallel", "J_meV": 0.11}, {"pair": "Gd–Gd", "distance_Å": 4.26, "neighbours": 2, "spins": "parallel", "J_meV": 0.05}, {"pair": "Gd–Gd", "distance_Å": 5.65, "neighbours": 1, "spins": "parallel", "J_meV": -0.02}, {"pair": "Gd–Cu", "distance_Å": 4.32, "neighbours": 1, "spins": "opposed", "J_meV": -0.2}, {"pair": "Gd–Cu", "distance_Å": 5.87, "neighbours": 1, "spins": "opposed", "J_meV": 0.13}, {"pair": "Cu–Cu", "distance_Å": 5.35, "neighbours": 4, "spins": "parallel", "J_meV": 0.22}]}, "ground_state": {"method": "r²SCAN+U", "program": "dft", "energy_above_hull_meV_per_atom": 0, "magnetic_order": "ferrimagnetic", "kind_of_order_is_decided_in_this_method": false}, "notes_on_the_results": {"notes": ["They are fitted to E = −Σ J e·e over pairs of unit vectors, so a positive J favours parallel spins. There are 7 couplings, out to 5.9 Å, which take in those of longer bonds. The fit misses the energies by 0.00 meV per spin, where those energies span 0.54 meV per spin.", "All of one atom's couplings add up to: Gd +0.14, Cu +1.03 meV. In such a sum each counts as positive where it favours this order. In the model, parallel spins lie 0.10 meV per spin above this order, with the structure held.", "Cooled in UppASD, the model ends in a spiral or canted state, 0.04 meV per spin below this order. That gain is 17.0% of the cooled state's energy. In that state the Gd–Gd pairs at 3.92 Å that are parallel in this order have a mean cosine of −0.55, and the Gd–Cu pairs at 5.87 Å that are opposed in this order have a mean cosine of −0.25.", "In a classical Monte Carlo (UppASD) the cooled state orders at 1.0 K, against 3.5 K in mean field. Since that state isn't the collinear order that was calculated, neither of its temperatures is given as a value. In a ferrimagnet the Curie–Weiss temperature describes only the susceptibility far above the transition, and says little about the transition itself.", "With the same couplings, quantum spins that all had one S would have mean-field and Curie–Weiss temperatures (S + 1)/S times as large as these classical ones. But the model's moments differ in size, and if the real spins do too, no such factor holds.", "The remaining notes are on the crystal's structure and ground state.", "The magnetic order is undecided, since the lowest states are too close to rank with confidence."]}, "run_times": {"this_property": ["r²SCAN+U single point, 12 runs (spin-polarised): from 21 s (38 atoms, 24 k-points) to 58 s (76 atoms, 12 k-points) on 16 vCPUs (AMD EPYC), summing to 7.1 min.", "UppASD, classical Heisenberg Monte Carlo temperature scan with the model's ground state (6 spins and 24 couplings per cell, supercells of some thousands of spins): 41 s on 16 vCPUs (AMD EPYC).", "Together these used 2.1 vCPU-hours."]}}